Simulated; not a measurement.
{"formula": "Zr3PdCu2", "space_group": "P4/mmm", "property": "electric field gradients and quadrupole couplings", "method": {"name": "r²SCAN", "program": "our DFT code", "known_error": "In our tests on 74 crystals, none a known magnet or with a U, 83 quadrupole couplings lay typically 10% from the measured ones, but small ones can be far off, and in four salts with nearly degenerate d orbitals Fe's Mössbauer splittings were mostly 1.6 to 3 times too large."}, "notes": ["The gradients are for atoms at rest. Vzz is the tensor's principal value of largest size. A coupling is the size of eQVzz/h, for the isotope's tabulated quadrupole moment Q (Stone, IAEA, INDC(NDS)-0833, 2021). A site's number counts its element's sites in the structure's order.", "The gradient at Pd is what is left of large parts that cancel. In our repeats of gradients over 0.3 × 10²¹ V/m² that passed our other checks, our DFT code's and VASP's sizes differed by over a quarter at 3 of 36 sites of Pd and 12 of 55 of Pt.", "The gradients are those of the magnetic state, whose order, uneven filling of the orbitals or slight distortion can give a site a gradient or an asymmetry that the structure's symmetry forbids. Where it makes a site's atoms differ, the largest is given. An NQR line leaves out the hyperfine field of that order, which would split it."], "caution": "Some of these results are doubtful; see the notes after them.", "structure": {"cell": {"a": 3.298, "c": 9.785}, "sites": [["Zr", "1a", 0, 0, 0], ["Zr", "2g", 0, 0, 0.3261], ["Pd", "1d", 0.5, 0.5, 0.5], ["Cu", "2h", 0.5, 0.5, 0.1609]], "relaxed_in": "r²SCAN", "starting_structure": "a calculated one from the Alexandria database"}, "values": {"sites": {"Zr1": {"Vzz_1e21_V_per_m2": 1.66, "asymmetry": 0.0, "isotope": "91Zr", "quadrupole_coupling_size_MHz": 7.05, "highest_NQR_line_MHz": 2.12}, "Zr2": {"Vzz_1e21_V_per_m2": 0.28, "asymmetry": 0.0, "isotope": "91Zr", "quadrupole_coupling_size_MHz": 1.21, "highest_NQR_line_MHz": 0.363}, "Pd": {"Vzz_1e21_V_per_m2": -2.22, "asymmetry": 0.0, "isotope": "105Pd", "quadrupole_coupling_size_MHz": 35.4, "highest_NQR_line_MHz": 10.6}, "Cu": {"Vzz_1e21_V_per_m2": 1.27, "asymmetry": 0.0, "Vzz_axis": "along c (towards a neighbouring Cu)", "isotope": "63Cu", "quadrupole_coupling_size_MHz": 6.78, "highest_NQR_line_MHz": 3.39}}}, "ground_state": {"method": "r²SCAN", "program": "our DFT code", "energy_above_hull_meV_per_atom": 67, "magnetic_order": "antiferromagnetic"}, "notes_on_the_results": {"notes": ["By Löwdin's projections, Cu's d orbitals hold 9.65 electrons, and dxy + dx²−y² − (dxz + dyz)/2 − dz² is 0.00, with z along the axis of Vzz. These counts move charge from anions to cations, so they compare only between sites with like neighbours, and to about 0.03 electron. A positive imbalance makes Vzz more positive, but uneven p orbitals, which aren't counted, often outweigh it.", "At Zr1, Zr2 and Pd, a coarser mesh of k-points may change the gradient by up to a quarter, or by 0.04 × 10²¹ V/m² where it is small.", "The remaining notes are on the crystal's structure and ground state.", "DFT often gives a metal weak moments that the real one lacks, so this one's may not be real."]}, "run_times": {"this_property": ["Our DFT code, r²SCAN single point with electric field gradients, 2 runs (12 atoms, spin-polarised): 20 s (484 k-points) and 42 s (900 k-points) on 16 vCPUs (Intel Xeon).", "Our DFT code, r²SCAN single point (12 atoms, 484 k-points, spin-polarised): 18 s on 16 vCPUs (AMD EPYC).", "Together these used 21 vCPU-minutes."]}}